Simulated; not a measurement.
{"formula": "AgAu5Sb6", "space_group": "C2/m", "property": "relaxed structure and formation energy", "method": {"name": "r²SCAN", "program": "dft", "known_error": "On compounds other than oxides and halides in our tests, it missed measured formation enthalpies by 0.06 eV per atom and volumes by 1.6% on average. Its competing phases and elements may have used any of our builds. Put on one zero, their energies agreed within 0.13 meV per atom in nine of ten, but about one magnetic run in fifty ended in another state."}, "notes": ["A learned potential took the relaxation's first steps, and DFT finished it. No distortion of lower symmetry was looked for, except any that an order of spins or orbitals brings, so the crystal may be unstable against one.", "The values with spin–orbit coupling rest on a further run, with no atom moved. All the others leave it out.", "The hull is built from a list of measured and predicted phases of these elements, in the same method. Most of those were relaxed by a learned potential and then loosely by DFT, which in a few left the potential's cell as it was.", "In our tests the cohesive energies of 22 transition metals missed by 0.4 eV per atom on average, and a compound carries its elements' errors in proportion.", "The states at the Fermi level are averaged over about 0.1 eV.", "A label such as Au1 counts that element's sites, in the structure's order.", "The formation energy is relative to fcc Ag, fcc Au and rhombohedral Sb.", "Our list of phases has no other structure of this formula, so none was compared."], "values": {"formation_energy_eV_per_atom": 0.019, "energy_above_hull_meV_per_atom": 80, "cohesive_energy_eV_per_atom": 2.92, "band_gap_eV": 0.0, "states_at_fermi_level_per_eV_per_atom": 0.47, "unenhanced_sommerfeld_coefficient_mJ_per_K2_per_mol_of_atoms": 1.1, "density_g_per_cm3": 10.83, "volume_Å3_per_atom": 23.3, "magnetic_order": "none", "formation_energy_with_spin_orbit_eV_per_atom": 0.014, "band_gap_with_spin_orbit_eV": 0.0, "states_at_fermi_level_with_spin_orbit_per_eV_per_atom": 0.47, "dimensions_of_bonding": 3, "is_polar": false, "nearest_neighbours_Å": {"Au–Sb": 2.77, "Ag–Sb": 2.9}, "neighbours": {"Ag": "6 Sb (4 at 2.90 and 2 at 2.95 Å) [octahedron]", "Au1": "6 Sb (2 at 2.77 and 4 at 2.85 Å) [octahedron]", "Au2": "6 Sb (2 at 2.84, 2 at 2.86 and 2 at 2.88 Å) [octahedron]", "Au3": "6 Sb (2 at 2.80, 2 at 2.83 and 2 at 2.88 Å) [octahedron]", "Sb1": "5 Au (1 at 2.77, 2 at 2.83 and 2 at 2.88 Å) and 1 Ag at 2.95 Å", "Sb2": "5 Au at 2.80 to 2.88 Å and 1 Ag at 2.90 Å"}, "shortest_distances_of_other_pairs_Å": {"Sb–Sb": 3.95}, "lowest_mixture_of_other_formulas": [{"formula": "AuSb2", "space_group": "Pa-3", "share_of_atoms": 0.75, "formation_energy_eV_per_atom": -0.059, "structure_is_from": "the Materials Project"}, {"formula": "Ag2Au3", "space_group": "P4/m", "share_of_atoms": 0.139, "formation_energy_eV_per_atom": -0.071, "structure_is_from": "OQMD"}, {"formula": "AgAu3", "space_group": "Pm-3m", "share_of_atoms": 0.111, "formation_energy_eV_per_atom": -0.06, "structure_is_from": "the Materials Project"}], "energy_above_that_mixture_meV_per_atom": 80}, "structure": {"cell": {"a": 7.041, "b": 12.097, "c": 6.967, "beta": 109.52}, "sites": [["Ag", "2a", 0, 0, 0], ["Au", "2d", 0, 0.5, 0.5], ["Au", "4g", 0, 0.3336, 0], ["Au", "4h", 0, 0.1673, 0.5], ["Sb", "4i", 0.2528, 0, 0.7369], ["Sb", "8j", 0.2441, 0.3305, 0.7473]], "relaxed_in": "r²SCAN", "before_relaxation": {"source": "a calculated one from the Alexandria database", "space_group": "C2/m", "cell": {"a": 6.903, "b": 12.412, "c": 7.135, "beta": 110.3}, "sites": [["Ag", "2a", 0, 0, 0], ["Au", "2d", 0, 0.5, 0.5], ["Au", "4g", 0, 0.3342, 0], ["Au", "4h", 0, 0.1676, 0.5], ["Sb", "4i", 0.2529, 0, 0.7387], ["Sb", "8j", 0.2469, 0.3309, 0.7485]]}}, "notes_on_the_results": {"notes": ["No lower state came from starting with parallel spins."]}, "run_times": {"relaxation_and_ground_state": ["The learned potential PET-MAD, first guess at the structure, which DFT may not use (12 atoms): 10 s on 4 vCPUs (AMD EPYC).", "r²SCAN single point, 2 runs (12 atoms): 12 s (36 k-points, spin-polarised) and 27 s (5×5×5 k-mesh, light settings) on 4 vCPUs.", "r²SCAN single point, 3 runs (12 atoms): from 9 s to 17 s (both of those: 5×5×5 k-mesh, spin-polarised, light settings) on 16 vCPUs, summing to 35 s.", "r²SCAN relaxation, 2 runs (12 atoms): 16 s (180 k-points, 7 steps) and 26 s (7×7×7 k-mesh, 5 steps) on 16 vCPUs (AMD EPYC).", "r²SCAN single point with band energies (12 atoms, 180 k-points, bands at 230 k-points): 41 s on 16 vCPUs (Intel Xeon).", "r²SCAN single point with density of states (12 atoms, 80 k-points, 640-point k-mesh for the density of states): 35 s on 16 vCPUs (Intel Xeon).", "r²SCAN+SOC single point with density of states (12 atoms, 80 k-points, 640-point k-mesh for the density of states): 82 s on 16 vCPUs (Intel Xeon).", "Together these used 66 vCPU-minutes."]}}